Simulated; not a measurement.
{"formula": "PbTe2", "space_group": "Pa-3", "property": "lattice thermal conductivity", "of": {"temperature_K": 600}, "method": {"name": "the phonons' Boltzmann equation with three-phonon, four-phonon and isotope scattering, and wave-like tunnelling between branches, on forces from r²SCAN+rVV10", "program": "The DFT code, phono3py 4.13 and FourPhonon 1.3, with our own scripts for the force constants", "known_error": "In our tests near 300 K, some in PBEsol, crystals that were too anharmonic for this method or had imaginary modes came out at 0.3 to 4 times the measured value."}, "notes": ["Wavevectors q are in the reciprocal axes of the conventional cell.", "The vibrations are calculated without spin–orbit coupling, which can shift them with such heavy atoms.", "The remaining notes are on the crystal's structure and ground state.", "Without spin–orbit coupling, the gap in r²SCAN+rVV10 of a compound of Pb, Bi or Po can be far wider than the real one, as it is in PbTe and Bi₂Te₃.", "With spin–orbit coupling a gap in r²SCAN+rVV10 is usually too narrow, so it needn't be nearer the real one than the gap without."], "caution": "Some of these results are doubtful; see the notes after them.", "values": {"conductivity_W_per_m_K": null}, "structure": {"cell": {"a": 7.683}, "sites": [["Pb", "4a", 0, 0, 0], ["Te", "8c", 0.3964, 0.3964, 0.3964]], "relaxed_in": "r²SCAN+rVV10", "starting_structure": "a calculated one from the Alexandria database"}, "ground_state": {"method": "r²SCAN+rVV10", "program": "dft", "energy_above_hull_meV_per_atom": 69, "magnetic_order": "none"}, "notes_on_the_results": {"notes": ["The conductivity isn't settled, since in displacements as large as thermal motion's at 600 K the cubic forces are 39.1% of the harmonic ones, and we trust force constants of the lattice at rest only up to 30%. The fitted force constants give no imaginary phonon.", "Its phonons' widths are on average 20.4% of their frequencies, counting none as over 100%, where we trust this perturbation theory only up to 8%. Without four-phonon scattering, whose calculated rates are unsure once they are so high, the mean width would be 11.6%. The solution itself came to 0.31 W/(m K), as a mean over directions. That and the figures below may be far off, and count as no values. In our tests, crystals that were too anharmonic mostly came out at 0.4 to 0.9 times their measured conductivities, but CuI at 4 times. The force constants were fitted to the forces in 62 randomly displaced supercells, with Born charges found by perturbation theory with r²SCAN.", "The heat capacity is 1.09 MJ/(m³ K). In displacements as large as classical thermal motion's, the cubic forces are 39% of the harmonic ones. The strongest bonds set that figure, which says little of a loosely held atom. Over all the modes, most of which carry little heat, the phonons' widths are on average 20.4% of their frequencies, and would be 11.6% without four-phonon scattering. Four-phonon collisions make 25% of the scattering of those that carry the heat.", "Half of the heat is carried by phonons below 37 cm⁻¹, and nine tenths below 78, in a spectrum that reaches 182 and whose widest gap runs from 106 to 178. Half is carried by free paths of over 0.82 nm, in modes that hold 7.4% of the heat capacity. Half is carried by phonons that are faster than 1.0 km/s, and half by those that live longer than 0.72 ps. These medians follow whichever modes still carry the heat, so more scattering can raise them.", "By frequency, in steps of 10 cm⁻¹ from zero, the shares of the heat are 8, 27, 9, 8, 17, 6, 11, 6 and 5%, with 4% above 90. By branch, counted from the lowest at each wavevector, the first 6 carry 7, 11, 14, 4, 5 and 1%, and the other 30 together 58%.", "These are the 8 modes with the largest shares of the heat on this mesh of 729 wavevectors, each with its number of equivalent wavevectors, its frequency, speed and lifetime, and their joint share: branch 3 at q = (1/9, 1/9, 0), ×12, 17 cm⁻¹, 2.3 km/s, 4.9 ps, 5.8%; branch 3 at q = (1/9, 0, 0), ×6, 13 cm⁻¹, 2.5 km/s, 7.3 ps, 5.7%; branch 5 at q = (1/9, 1/9, 1/9), ×8, 20 cm⁻¹, 2.2 km/s, 4.1 ps, 2.6%; branch 2 at q = (1/9, 1/9, 0), ×12, 8 cm⁻¹, 1.00 km/s, 8.1 ps, 1.7%; branch 2 at q = (1/9, 0, 0), ×6, 4 cm⁻¹, 0.80 km/s, 17 ps, 1.4%; branch 1 at q = (1/9, 0, 0), ×6, 4 cm⁻¹, 0.72 km/s, 16 ps, 1.1%; branch 2 at q = (2/9, 0, 1/9), ×12, 11 cm⁻¹, 1.1 km/s, 4.4 ps, 0.9%; branch 1 at q = (1/9, 1/9, 0), ×12, 5 cm⁻¹, 0.62 km/s, 9.1 ps, 0.7%. The modes nearest Γ also stand for the longer waves that the mesh misses, so their shares, and those of the lowest frequencies, depend on the mesh. The four-phonon rates are sampled at random, so the lifetime and share of a mode that is scattered mostly that way can be far off.", "It would be 14% higher without four-phonon scattering, the same with one isotope of each element, and 1% lower by relaxation times, which treat every collision as resisting the flow. Tunnelling between modes gives 64% of it, or 0.20 W/(m K), which is left out of the shares of the heat above. Our own correction for the longest sound waves, which phono3py's mesh samples poorly, gives 3% of the conductivity. In grains of 100 nm, whose walls scatter every phonon, it is 0.30 W/(m K), or 97% as much. That includes 0.20 W/(m K) of tunnelling, which was calculated again with the walls' scattering added to the modes' widths. Of the heat in those grains, tunnelling aside, half is carried below 40 cm⁻¹ and nine tenths below 78, and the lowest three branches carry 30%. Tunnelling isn't calculated again for the mean values without four-phonon scattering and with one isotope of each element, but is held at 0.20 W/(m K).", "By the fitted force constants, the lowest optical mode at Γ is 17 cm⁻¹, with 57% of its kinetic energy on Te and 43% on Pb; and the lowest mode of the waves that double the cell, at R, is 10 cm⁻¹, with 56% of its kinetic energy on Pb and 44% on Te. Under 40 cm⁻¹ the fit can be off by tens of cm⁻¹, and can hide a weak instability. A mode can be low because its atoms are heavy, so these shares needn't show which atom is held most loosely.", "At 600 K its phonons are strongly damped. Heat then also shifts their frequencies, which is left out, and can change the value by a third or more.", "A separate calculation of its harmonic spectrum, by frozen waves, found no imaginary mode at its own wavevectors.", "The remaining notes are on the crystal's structure and ground state.", "Another structure of this formula, one built by analogy with a form of PbSe₂, in space group I4/mcm, lies 19 meV per atom below the crystal.", "Spin–orbit coupling takes the ground state's density of states at the Fermi level from 0.00 to 0.04 per eV per atom."]}, "run_times": {"this_property": ["Drawing of randomly displaced supercells: 1 s on 4 vCPUs (AMD EPYC).", "r²SCAN+rVV10 single point, 66 runs: from 25 s (36 atoms, 18 k-points) to 1.8 min (60 atoms, 24 k-points) on 16 vCPUs, summing to 62 min.", "r²SCAN DFPT permittivity and Born charges with their ground state (12 atoms, 5×5×5 k-mesh, further k-points of its own for the field's response): 99 s on 16 vCPUs (AMD EPYC).", "phono3py and FourPhonon, phonon Boltzmann transport with three-phonon scattering and randomly sampled four-phonon processes, after a fit of force constants to given forces (12 atoms, 729 three-phonon q-points): 89 s on 16 vCPUs (AMD EPYC).", "Together these used 17 vCPU-hours."]}}